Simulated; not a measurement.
{"formula": "Ti5B2Bi", "space_group": "I4/mcm", "property": "magnetic ground state among collinear orders", "method": {"name": "r²SCAN", "program": "dft", "known_error": "On metals with no moment on V to Ni or in an f shell in our tests, it told rightly whether a magnet has a net moment or is an antiferromagnet in 4 of 7, gave moments to 7 of 18 that have no magnetic order, and made weak magnets' moments several times too large. Its competing phases and elements may have used any of our builds. Put on one zero, their energies agreed within 0.13 meV per atom in nine of ten, but about one magnetic run in fifty ended in another state."}, "notes": ["The moments are spins alone, and a site's is that within a sphere whose radius is about 0.4 of its atom's shortest bond.", "A label such as Ti1 counts that element's sites, in the structure's order.", "The values with spin–orbit coupling rest on a further run, with no atom moved and the spins started along c. All the others leave it out.", "r²SCAN can give a metal moments that are too large, or that the real one lacks, and can choose the wrong order."], "caution": "Some of these results are doubtful; see the notes after them.", "values": {"magnetic_order": "ferromagnetic", "kind_of_order_is_decided_in_this_method": true, "net_moment_μB_per_formula_unit": 2.12, "magnetisation_T": 0.2, "site_moments_μB": {"Ti1": 0.61, "Ti2": 0.2, "B": -0.04}, "spin_polarisation_at_fermi_level_percent": -45, "with_spin_orbit": {"sizes_of_spin_moments_μB": {"Ti": {"from": 0.22, "to": 0.64}}, "net_spin_moment_μB_per_formula_unit": 2.29}, "without_it_on_the_same_k_points": {"sizes_of_spin_moments_μB": {"Ti": {"from": 0.22, "to": 0.64}}, "net_spin_moment_μB_per_formula_unit": 2.29}, "list_of_orders": [{"order": "parallel spins", "energy_meV_per_magnetic_atom": 0}, {"order": "spins opposed in none of the Ti2–Ti2 pairs at 3.95 Å, none of the Ti1–Ti1 pairs at 4.39 Å and half at 6.28 Å (0.2 to 0.6 μB on only 3/5 of the Ti)", "energy_meV_per_magnetic_atom": 6.4}, {"order": "spins opposed in half of the Ti1–Ti1 pairs at 4.39 Å and none at 6.28 Å (0.7 μB on only 1/5 of the Ti)", "energy_meV_per_magnetic_atom": 11.2}]}, "structure": {"cell": {"a": 6.211, "c": 12.565}, "sites": [["Ti", "4c", 0, 0, 0], ["Ti", "16l", 0.1731, 0.6731, 0.1183], ["B", "8h", 0.3884, 0.8884, 0], ["Bi", "4a", 0, 0, 0.25]], "relaxed_in": "r²SCAN", "starting_structure": "a calculated one from the Alexandria database"}, "ground_state": {"method": "r²SCAN", "program": "dft", "energy_above_hull_meV_per_atom": 88}, "notes_on_the_results": {"notes": ["By their coarse meshes of k-points, the list's energies can be several meV off.", "The polarisation is averaged over about 0.1 eV, and is negative since it favours the minority spin.", "This is the lowest state found from nine collinear starts. The list's distances and energies, per magnetic atom, are from rougher runs with fewer k-points, on the structure relaxed from parallel spins. With the two compared states relaxed and with the full k-points, the best other state (spins opposed in half of the Ti1–Ti1 pairs at 4.39 Å and none at 6.28 Å) lies 6.1 meV per magnetic atom higher. Most of the moment lies outside the spheres of the atoms that count as magnetic, so these energies aren't couplings between those atoms' spins. The list leaves out further states, from +14.6 up. The atoms that count as magnetic here are 1/5 of the Ti."]}}